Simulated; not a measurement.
{"formula": "La2Ni16In", "space_group": "R3m", "property": "Bader charges", "method": {"name": "r²SCAN, with Bader's analysis of the density", "program": "our DFT code", "known_error": "In our tests on over 100 crystals, our DFT code's and VASP's mean charges of an element differed by 0.01 e in the median, and by about 0.3 e at most, in perchlorates, where our DFT code's match a calculation with all the electrons."}, "notes": ["Sites are numbered by element in the order of the structure's list, and are given only where an element's atoms differ by 0.05 e or more.", "A Bader charge is not an oxidation state: in a salt it's usually smaller, and in an alloy it also counts how the atoms share the space.", "Our own script averages the atoms' charges, and gives any maximum of the density on a bond between two like atoms of a non-metal or metalloid to those atoms.", "Electrons between the atoms, as in an electride, count as an atom's unless the density has a maximum there.", "The remaining notes are on the crystal's structure and ground state.", "r²SCAN can give a metal moments that are too large, or that the real one lacks, and can choose the wrong order."], "values": {"mean_charges_e": {"La": 1.47, "Ni": -0.22, "In": 0.53}, "charges_of_unlike_sites_e": {"Ni1": -0.09, "Ni2": -0.22, "Ni3": -0.28, "Ni4": -0.25, "Ni5": -0.19}, "mean_basin_volumes_Å3": {"La": 18.9, "Ni": 12.3, "In": 14.5}}, "structure": {"cell": {"a": 8.417, "c": 12.215}, "sites": [["La", "3a", 0, 0, 0], ["La", "3a", 0, 0, 0.3075], ["Ni", "3a", 0, 0, 0.5382], ["Ni", "9b", 0.164, 0.836, 0.4833], ["Ni", "9b", 0.1665, 0.8335, 0.8261], ["Ni", "9b", 0.169, 0.831, 0.141], ["Ni", "18c", -0.0002, 0.2967, 0.6482], ["In", "3a", 0, 0, 0.7389]], "relaxed_in": "r²SCAN", "starting_structure": "a calculated one from the Alexandria database"}, "ground_state": {"method": "r²SCAN", "program": "our DFT code", "energy_above_hull_meV_per_atom": 41, "magnetic_order": "ferromagnetic"}, "run_times": {"this_property": ["Our DFT code, r²SCAN single point with Bader charges (19 atoms, 400 k-points, spin-polarised): 2.1 min on 16 vCPUs (AMD EPYC)."]}}